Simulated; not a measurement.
{"material": "A free film of polar orthorhombic (Pca2₁) HfO2 with (001) faces, 6 layers of cations thick, at +1.5% biaxial strain, bare", "series": ["A free film of polar orthorhombic (Pca2₁) HfO2 with (001) faces, 6 layers of cations thick, bare. What changes is the strain.", "A free film of HfO2 with faces that come from the fluorite cube's {100}, 6 layers of cations thick, at +1.5% biaxial strain, bare. What changes is the phase and its face.", "A free film of a compound in the phase polar orthorhombic (Pca2₁) with (001) faces, 6 layers of cations thick, at +1.5% biaxial strain, bare. What changes is the compound.", "A free film of polar orthorhombic (Pca2₁) HfO2 with (001) faces, 6 layers of cations thick, at +1.5% biaxial strain. What changes is what cancels the polarisation's bound charge."], "method": "Plane-wave PAW DFT in VASP 6.6.1, with static nuclei and a 600 eV cutoff, on a neutral periodic film of Hf12O24 with 14 Å of vacuum and a dipole correction. It was cut from the crystal's r²SCAN+rVV10 structure (indexed on a cell of 5.225, 5.015 and 5.038 Å at 90.0°, 90.0° and 90.0°), with a face of 5.090 × 5.303 Å at 90.0°. Energies are on a 2×2 k-mesh that is shifted off Γ. Levels are on a 2×2 one with Γ, which can miss a band's edge, and so are HSE06's energies, as differences from r²SCAN+rVV10's. One-shot HSE06 is HSE06's energy and levels on r²SCAN+rVV10's orbitals, without self-consistency. There is no vibrational energy, substrate or electrode. The learned potential PET-MAD, with an electrostatic term of ours, relaxed 319 arrangements of a face on 1 cut between the layers of cations, with the inside held, and then 41 whole films. It also relaxed 9 starts made from the forms that like films take at another thickness or strain, in a smaller cell or in a like compound. With steps from PET-MAD, r²SCAN+rVV10 relaxed 5 structures, and this is the lowest. The others ended +0.32, +0.33, +0.33 and +0.34 eV from it. One that only DFT keeps may have little or no barrier against leaving its phase. No larger cell was searched, and no other phase unless this film or a like one fell into it. Every atom was free, with no symmetry. The other functionals' values are single points on that structure and on its crystal's. By our own marks, a film keeps its phase if at most a twentieth of its middle layers' bonds break, as few are new, and as vectors they lie within 0.35 Å of the crystal's on average. A bond that moves by over 1.2 Å counts as broken.", "known_errors": ["r²SCAN+rVV10's bare surface energies, as means over Wulff shapes, against 17 measured on oxides, nearly all by calorimetry on powders: 28% off on average (our mark is 25%), and 7 are too large in size; the changes between them are 79% off (mark 50%), and 37 of 49 go the right way. This missed our marks. The measurements disagree too: monoclinic ZrO2 has 3.45 J/m² by its heat of solution (Radha et al., 2009), and 1.93 by that of adsorbing water (Drazin and Castro, 2015).", "r²SCAN+rVV10's shifts of the outer atoms, against 18 from diffraction on TiO2, Al2O3, MgO and ZnO: 64% off on average (our mark is 40%), and 12 are too large in size; 16 of 18 have the right sign. This missed our marks.", "The crystals' ionisation energies in HSE06, one-shot or self-consistent, against 9 from photoemission on oxides and GaN: 7% off on average (our mark is 10%), and 3 are too large in size; the changes between them are 71% off (mark 50%), and 24 of 27 go the right way. This missed our marks.", "A search with twice the effort, from another seed, found a lower form, by over 0.02 J/m², in 0 of 40 bare films that keep their phase. The largest gain was 0.00 J/m², or 0% of their mean surface energy.", "The records give the forms so found, but a film with no such start may have missed as much.", "In PBEsol, Quantum ESPRESSO's energies for each area differ from VASP's by 1.1% on average, in 82 of our bare films.", "On average over the 348 of our bare HfO2 films that had both, one-shot HSE06 differs from self-consistent HSE06 by 0.3% in the energy for each area, +0.05 eV (+0.6%) in the ionisation energy and +0.13 eV (+2.5%) in the gap.", "Another code, our DFT code, with its own PAW files, puts the polar, antipolar and tetragonal crystals' r²SCAN+rVV10 energies over the monoclinic's within 2.1 meV per cation of VASP's, and within 3.5%."], "doubts": ["Some of these results are doubtful; see the notes after them."], "thickness_at_the_crystal's_density_nm": 1.5, "r²SCAN+rVV10_phase": "Of the 42 bonds that its middle has as cut, it has broken 6, and it has made 3 new. As vectors they lie 0.56 Å from the crystal's. The coordination there is 6.6. So it has left its phase, as it was cut. Of the compound's crystals that we calculated, each turned and strained to fit, the nearest to its middle is monoclinic (P2₁/c), with the atoms a root-mean-square 0.06 Å off, and the next is non-polar orthorhombic (Pbcn), at 0.40 Å.", "energies": {"about": "The film's energy over that of its crystal under the same strain, for the area of its two faces, so it's their mean.", "excess_energy_J_per_m2": {"r²SCAN+rVV10": 1.899, "r²SCAN": 1.592, "PBEsol": 1.509, "LDA": 1.797, "one-shot HSE06": 1.405, "HSE06": 1.399, "spread_as_percent_of_the_main_value": 26}, "the_compound's_usual_phase": "monoclinic (P2₁/c)", "the_film's_energy_over_that_phase's_crystal_meV_per_cation": {"r²SCAN+rVV10": 600.7, "r²SCAN": 524.0, "PBEsol": 504.4, "LDA": 596.8, "one-shot HSE06": 486.3, "HSE06": 485.2}, "its_own_crystal's_part_of_that_meV_per_cation": {"r²SCAN+rVV10": 67.4, "r²SCAN": 77.1, "PBEsol": 80.7, "LDA": 92.3, "one-shot HSE06": 91.8, "HSE06": 92.4}}, "r²SCAN+rVV10_stress": {"about": "The film's stress beyond its crystal's, as the mean of its two faces. It's positive where a face would shrink, and x is along the cell's first axis.", "excess_stress_N_per_m": {"xx": -0.45, "yy": 3.64, "xy": -5.66}, "the_crystal's_own_GPa": {"xx": 7.26, "yy": 7.0, "xy": -0.02}}, "r²SCAN+rVV10_polarisation": {"the_crystal's_bound_charge_by_formal_charges": "0.88 e on each face of the cell (52 μC/cm²), positive on the bottom"}, "levels_eV": {"the_top's_vacuum_over_the_bottom's": {"r²SCAN+rVV10": 0.0, "r²SCAN": 0.0, "PBEsol": 0.0, "LDA": 0.0, "HSE06": 0.0}, "about_the_edges": "Against the vacuum beside each face. The film's own edges are its last filled and first empty levels, wherever in the film they lie.", "the_film's_own_edges": {"r²SCAN+rVV10": {"top": {"ionisation_energy": 7.29, "electron_affinity": 3.09}, "bottom": {"ionisation_energy": 7.29, "electron_affinity": 3.09}, "gap": 4.19}, "one-shot HSE06": {"top": {"ionisation_energy": 8.05, "electron_affinity": 2.65}, "bottom": {"ionisation_energy": 8.05, "electron_affinity": 2.65}, "gap": 5.4}, "HSE06": {"top": {"ionisation_energy": 7.99, "electron_affinity": 2.72}, "bottom": {"ionisation_energy": 7.99, "electron_affinity": 2.73}, "gap": 5.26}}}, "r²SCAN+rVV10_structure": {"about": "Coordinations are Hoppe's effective ones, with their weighted bond lengths. An anion's charge is Bader's, with its hydrogens'. A face's anions are those down to 1.2 Å under its outer layer of cations.", "space_group_within_0.05_A": "P-1", "its_cut_leaves_two_like_faces": false, "the_crystal": {"coordination": 6.8, "bond_A": 2.141, "bader_charge_e": 2.67, "anions": ["4 O on 3 cations at 2.11 Å, -1.33 e", "4 O on 4 cations at 2.19 Å, -1.34 e"]}, "layers_of_cations_from_the_top": {"coordination": [4.9, 6.4, 6.6, 6.6, 6.4, 4.9], "bond_A": [2.06, 2.123, 2.131, 2.131, 2.123, 2.06], "bader_charge_e": [2.59, 2.65, 2.65, 2.65, 2.65, 2.59]}, "spacings_between_them_A": [2.602, 2.589, 2.581, 2.589, 2.601], "their_changes_from_the_crystal's_percent": [4.2, 3.7, 3.4, 3.7, 4.2], "each_face's_anions_and_any_foreign_ones_inside": {"top": ["2 O on 2 cations at 2.04 Å, -1.28 e", "1 O on 3 cations at 2.04 Å, -1.27 e", "1 O on 4 cations at 2.25 Å, -1.37 e"], "bottom": ["2 O on 2 cations at 2.04 Å, -1.28 e", "1 O on 3 cations at 2.04 Å, -1.27 e", "1 O on 4 cations at 2.25 Å, -1.37 e"]}, "cell_A": [[5.09, 0.0, 0.0], [0.0, 5.303, 0.0], [0.0, 0.0, 29.0]], "fractional_positions": {"O": "0.2821 0.3004 0.7589; 0.8349 0.8165 0.7451; 0.7623 0.3127 0.7037; 0.3719 0.7540 0.6886; 0.3040 0.2314 0.6712; 0.9285 0.6656 0.6513; 0.8239 0.1676 0.6162; 0.4628 0.7448 0.5951; 0.3736 0.2622 0.5839; 0.0146 0.8371 0.5610; 0.9032 0.3381 0.5281; 0.5468 0.7587 0.5049; 0.4542 0.2419 0.4951; 0.0978 0.6626 0.4719; 0.9864 0.1636 0.4390; 0.6275 0.7385 0.4161; 0.5382 0.2558 0.4049; 0.1771 0.8331 0.3838; 0.0725 0.3351 0.3487; 0.6970 0.7692 0.3288; 0.6292 0.2467 0.3114; 0.2387 0.6879 0.2963; 0.1661 0.1841 0.2549; 0.7189 0.7002 0.2411", "Hf": "0.5207 0.0575 0.7276; 0.0617 0.5430 0.7194; 0.5935 0.4545 0.6402; 0.1538 0.9533 0.6274; 0.6758 0.0458 0.5514; 0.2411 0.5445 0.5376; 0.7599 0.4562 0.4624; 0.3252 0.9548 0.4486; 0.8472 0.0474 0.3726; 0.4075 0.5462 0.3598; 0.9393 0.4577 0.2806; 0.4803 0.9431 0.2724"}}, "notes_on_the_results": {"doubts": ["This film has left the phase that it was cut from, so its values are those of what it became, and its energy for each area isn't that phase's surface energy. "]}, "run_times": ["a crystal's r²SCAN+rVV10 relaxation in VASP, with steps from PET-MAD, 6 runs (12 atoms): 264 to 519 s each on 8 vCPUs (AMD EPYC).", "a crystal's r²SCAN+rVV10 relaxation in VASP, with steps from PET-MAD, 4 runs (12 to 24 atoms): 346 to 482 s each on 16 vCPUs (AMD EPYC).", "a search of the faces with the learned potential PET-MAD, 2 runs (36 atoms): 357 to 838 s each on 16 vCPUs (AMD EPYC).", "a film's r²SCAN+rVV10 relaxation in VASP, with steps from PET-MAD, 10 runs (36 atoms): 553 to 3,637 s each on 16 vCPUs (AMD EPYC, Intel Xeon).", "relaxations with the learned potential PET-MAD, 2 runs (36 atoms): 43 to 74 s each on 8 vCPUs (AMD EPYC, Intel Xeon).", "a film's single points in VASP, in r²SCAN+rVV10, r²SCAN, PBEsol and the LDA, with Bader's charges by critic2 (36 atoms): 518 s on 16 vCPUs (AMD EPYC).", "a film's one-shot HSE06 single point in VASP, after one in r²SCAN+rVV10 (36 atoms): 454 s on 16 vCPUs (AMD EPYC).", "a film's HSE06 single point in VASP, after one in r²SCAN+rVV10 (36 atoms): 1,634 s on 32 vCPUs (AMD EPYC).", "a crystal's single points in VASP, in r²SCAN+rVV10, r²SCAN, PBEsol and the LDA, with Bader's charges by critic2, 3 runs (12 atoms): 144 to 257 s each on 8 vCPUs (AMD EPYC).", "a crystal's one-shot HSE06 single point in VASP, after one in r²SCAN+rVV10, 4 runs (12 atoms): 98 to 135 s each on 8 vCPUs (AMD EPYC).", "a crystal's HSE06 single point in VASP, after one in r²SCAN+rVV10, 2 runs (12 atoms): 427 to 599 s each on 16 vCPUs (AMD EPYC).", "a crystal's HSE06 single point in VASP, after one in r²SCAN+rVV10, 2 runs (12 atoms): 583 to 599 s each on 32 vCPUs (AMD EPYC).", "a crystal's single points in VASP, in r²SCAN+rVV10, r²SCAN, PBEsol and the LDA, with Bader's charges by critic2 (12 atoms): 176 s on 16 vCPUs (AMD EPYC)."]}